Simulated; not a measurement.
{"formula": "EuCu", "space_group": "Pm-3m", "property": "plasma frequency and Fermi velocity", "method": {"name": "r²SCAN", "program": "The DFT code and BoltzTraP2 26.3.1", "known_error": "In our tests on 28 metals, its plasma frequencies missed the measured ones by 13% in the median and were mostly too high, most of all in the magnets Fe and FeSn, at 1.7 and 2.6 times the measured."}, "notes": ["BoltzTraP2 interpolated the bands from 168 irreducible k-points. The sums over the Fermi surface are at 300 K, without spin–orbit coupling. The plasma frequency is Drude's, unscreened. All electrons are taken to have one mean free path λ, which isn't calculated. Correlations that make electrons heavier are left out.", "These are the figures of the magnetic order that is given, and can change much with that order.", "The remaining notes are on the crystal's structure and ground state.", "A real form can lie above another if it is made at high pressure or temperature. DFT can also misrank two forms, as r²SCAN puts rutile above anatase, and hcp Co above bcc.", "r²SCAN puts Eu's filled 4f levels too high, which narrows the gap of a compound of divalent Eu or closes it, and its volume can be 5% too small.", "r²SCAN can choose the wrong magnetic order in a metal."], "caution": "The crystal's structure or ground state is in some doubt; see the notes after the results.", "values": {"plasma_frequency_eV": 5.0, "rms_fermi_velocity_1e5_m_per_s": 4.65, "resistivity_times_mean_free_path_1e-16_ohm_m2": 10.2, "spin_polarisation_of_current_percent": -16}, "structure": {"cell": {"a": 3.604}, "sites": [["Eu", "1a", 0, 0, 0], ["Cu", "1b", 0.5, 0.5, 0.5]], "relaxed_in": "r²SCAN", "starting_structure": "a calculated one from the Materials Project"}, "ground_state": {"method": "r²SCAN", "program": "dft", "energy_above_hull_meV_per_atom": 77, "magnetic_order": "ferromagnetic"}, "notes_on_the_results": {"notes": ["The mean plasma frequency is 3.25 eV for the majority spin and 3.80 eV for the minority spin, which add in squares. In these sums the two spins have 0.73 and 0.30 states per eV and atom, with root-mean-square velocities of 3.59 and 6.54 × 10⁵ m/s. With one relaxation time, the current's spin polarisation is 16%, in favour of the minority spin.", "The remaining notes are on the crystal's structure and ground state.", "The crystal lies 77 meV per atom above another structure of this formula, one from the Materials Project in space group Pnma."]}, "run_times": {"this_property": ["r²SCAN single point with band energies, 3 runs (2 atoms, 6,912 k-points, spin-polarised): from 18 s (bands at 70 k-points) to 24 s (bands at 320 k-points) on 4 vCPUs (AMD EPYC), summing to 61 s.", "BoltzTraP2, band interpolation and Boltzmann transport, 2 runs (2 atoms, 10 bands): 23 s (168 irreducible k-points) and 26 s (70 irreducible k-points) on 4 vCPUs (AMD EPYC).", "Together these used 7.3 vCPU-minutes."]}}